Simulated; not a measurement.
{"formula": "GaBO3", "space_group": "R-3c", "property": "the band gap in LAK, TASK, mTASK or HLE17, semilocal stand-ins for a hybrid", "method": {"name": "a meta-GGA made for gaps, starting from the crystal as relaxed in r²SCAN", "program": "VASP 6.6.1", "settings": {"functional": "LAK"}, "run_in": "LAK", "in_general": "Each meta-GGA is self-consistent on the ground state's structure and magnetic order, without spin–orbit coupling. Against measured gaps, our mean signed errors for s–p semiconductors and for insulators over 4.5 eV were: TASK +0.1 and −0.5 eV, mTASK +0.4 and +0.5, LAK −0.2 and −2.4, HLE17 −0.3 and −1.7, and r²SCAN −0.6 and −2.5. All were low for oxides with empty d shells, and TASK averaged −0.7 in oxides and fluorides. VASP gives the levels, and our own scripts find the band edges. Any check in GPAW calls Libxc through a wrapper of our own for LAK and HLE17, and makes some of its PAW files afresh."}, "values": {"band_gap_in_LAK_in_eV": 5.34, "excess_of_the_least_direct_gap_over_the_band_gap_in_LAK_in_eV": 0}, "structure": {"cell": {"a": 4.572, "c": 14.198}, "sites": [["Ga", "6b", 0, 0, 0], ["B", "6a", 0, 0, 0.25], ["O", "18e", 0.301, 0, 0.25]], "relaxed_in": "r²SCAN", "starting_structure": "a measured one from the Crystallography Open Database"}, "notes_on_the_results": {"notes": ["Band gap in LAK, by VASP, on the structure that r²SCAN gave: 5.34 eV, direct, at Γ.", "Band gap in r²SCAN itself, by our DFT code in the ground state: 5.03 eV, direct, at Γ."]}, "run_times": {"this_calculation": ["VASP, LAK ground state and band-edge search (10 atoms, 100 k-points): 1.7 min on 16 vCPUs (Intel Xeon)."]}}